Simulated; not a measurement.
{"formula": "Ba3Au2In", "space_group": "P4/mmm", "property": "orbital make-up of the electronic states", "method": {"name": "r²SCAN, with Löwdin's projections of the states", "program": "our DFT code", "known_error": "In our tests on 61 crystals, our DFT code and VASP agreed within 0.05 eV on a centre and 1 point on a share nine times in ten, but another choice of orbitals often changes a share by 10 to 60% of itself, and typically moves a centre by 0.1 eV, or by 0.3 for an early metal's d and 0.7 for a metal's p."}, "notes": ["Our DFT code projects the states on free atoms' orbitals, made orthogonal by Löwdin's method, and our own script averages over energy, so counts and shares are approximate.", "A shell's centre is the mean energy of the middle 80% of its filled states, over all its element's atoms, and its marks are the means around their 10% and 90% points. Its count includes its share of the bonds, so a formally empty shell has one too.", "Energies are from the Fermi level, and states are counted down to −12 eV, or −17 for Ba 5p, In 5s and In 5p. A shell may have gaps between its marks, so its centre is a mean and needn't be a level. Weight in a distant band can pull a mark far out, and the centre too.", "Densities of states are of both spins, and are converged to about 5%, except beside narrow peaks and in dips. Those at the Fermi level are averaged over about 0.1 eV, so beside a steep edge they take in its tail.", "The rest of the states lies in shells that aren't named, such as most elements' outer s, or in no orbital, as between the atoms. Most metals' empty p shells aren't projected on, so their neighbours' counts and shares take in part of that weight.", "The empty d shell of Ba is projected on for the shares, and not for the counts.", "The d shell of Ba is wide enough to take in part of the neighbours' states, so its weight at the Fermi level can be too high.", "These states are calculated without spin–orbit coupling, which would split Au 5d, Ba 5p and In 5p."], "values": {"filled_shells": {"Ba 5p": {"electrons_per_atom": 6.0, "centre_eV": -14.2, "lower_mark_eV": -14.6, "upper_mark_eV": -13.9}, "Au 5d": {"electrons_per_atom": 9.9, "centre_eV": -4.48, "lower_mark_eV": -4.8, "upper_mark_eV": -4.1}, "In 5s": {"electrons_per_atom": 1.7, "centre_eV": -4.91, "lower_mark_eV": -5.8, "upper_mark_eV": -3.2}, "In 5p": {"electrons_per_atom": 2.7, "centre_eV": -0.92, "lower_mark_eV": -5.0, "upper_mark_eV": -0.2}}, "states_at_the_fermi_level_per_eV_per_atom": 0.76, "mean_states_per_eV_per_atom_in_ranges_from_the_fermi_level": {"−1.5 to 0 eV": 0.53, "−0.3 to 0 eV": 0.66, "0 to 0.3 eV": 0.74, "0 to 1.5 eV": 0.8}, "shares_at_the_fermi_level_percent": {"Ba 5d": 51, "In 5p": 24, "Au 5d": 2, "In 5s": 1, "the rest": 22}, "states_at_the_fermi_level_per_eV_per_atom_of_its_element": {"Ba 5d": 0.77, "Au 5d": 0.046, "In 5s": 0.054, "In 5p": 1.09}}, "structure": {"cell": {"a": 4.017, "c": 12.615}, "sites": [["Ba", "1a", 0, 0, 0], ["Ba", "2g", 0, 0, 0.3157], ["Au", "2h", 0.5, 0.5, 0.1567], ["In", "1d", 0.5, 0.5, 0.5]], "relaxed_in": "r²SCAN", "starting_structure": "a calculated one from the Alexandria database"}, "ground_state": {"method": "r²SCAN", "program": "our DFT code", "energy_above_hull_meV_per_atom": 40, "magnetic_order": "none"}, "notes_on_the_results": {"notes": ["Within 1.5 eV of the Fermi level the density of states, per eV and atom and averaged over about 0.1 eV, is highest (1.27) at +1.40 eV. Within 1.5 eV of the Fermi level it is lowest (0.15) at the lower end of that range."]}, "run_times": {"this_property": ["Our DFT code, r²SCAN single point with density of states, 2 runs (6 atoms, 243 k-points, 1,536-point k-mesh for the density of states): 37 to 58 s each on 4 vCPUs (AMD EPYC).", "Of these, the runs added for the analysis of the shells (methods run: r²SCAN) used 2.5 vCPU-minutes.", "Of these, the runs added for the analysis of the Fermi level (methods run: r²SCAN) used 3.9 vCPU-minutes.", "A calculation may also rest on runs that weren't added for it."]}}